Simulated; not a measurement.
{"formula": "FeCoIr3", "space_group": "R3m", "property": "orbital make-up of the electronic states", "method": {"name": "r²SCAN, with Löwdin's projections of the states", "program": "our DFT code", "known_error": "In our tests on 61 crystals, our DFT code and VASP agreed within 0.05 eV on a centre and 1 point on a share nine times in ten, but another choice of orbitals often changes a share by 10 to 60% of itself, and typically moves a centre by 0.1 eV, or by 0.3 for an early metal's d and 0.7 for a metal's p."}, "notes": ["Our DFT code projects the states on free atoms' orbitals, made orthogonal by Löwdin's method, and our own script averages over energy, so counts and shares are approximate.", "A shell's centre is the mean energy of the middle 80% of its filled states, over all its element's atoms, and its marks are the means around their 10% and 90% points. Its count includes its share of the bonds, so a formally empty shell has one too.", "Energies are from the Fermi level, and states are counted down to −12 eV. A shell may have gaps between its marks, so its centre is a mean and needn't be a level. Weight in a distant band can pull a mark far out, and the centre too.", "Densities of states are of both spins, and are converged to about 5%, except beside narrow peaks and in dips. Those at the Fermi level are averaged over about 0.1 eV, so beside a steep edge they take in its tail.", "The rest of the states lies in shells that aren't named, such as most elements' outer s, or in no orbital, as between the atoms. Most metals' empty p shells aren't projected on, so their neighbours' counts and shares take in part of that weight.", "These states are calculated without spin–orbit coupling, which would split Ir 5d.", "The remaining notes are on the crystal's structure and ground state.", "r²SCAN puts the magnetic metals Cr, Fe and Co too low in energy beside many of their compounds, so one that has been made can seem unstable, most of all where that element is among its competing phases.", "r²SCAN can give a metal moments that are too large, or that the real one lacks, and can choose the wrong order."], "structure": {"cell": {"a": 2.682, "c": 32.022}, "sites": [["Fe", "3a", 0, 0, 0], ["Co", "3a", 0, 0, 0.2018], ["Ir", "3a", 0, 0, 0.3989], ["Ir", "3a", 0, 0, 0.6006], ["Ir", "3a", 0, 0, 0.8041]], "relaxed_in": "r²SCAN", "starting_structure": "a calculated one from the Alexandria database"}, "values": {"filled_shells": {"Fe 3d": {"electrons_per_atom": 6.6, "centre_eV": -3.18, "lower_mark_eV": -5.5, "upper_mark_eV": -0.8}, "Co 3d": {"electrons_per_atom": 7.7, "centre_eV": -2.73, "lower_mark_eV": -5.0, "upper_mark_eV": -0.6}, "Ir 5d": {"electrons_per_atom": 7.9, "centre_eV": -3.7, "lower_mark_eV": -6.5, "upper_mark_eV": -0.9}}, "states_at_the_fermi_level_per_eV_per_atom": 0.95, "mean_states_per_eV_per_atom_in_ranges_from_the_fermi_level": {"−1.5 to 0 eV": 1.13, "−0.3 to 0 eV": 1.02, "0 to 0.3 eV": 0.95, "0 to 1.5 eV": 0.98}, "shares_at_the_fermi_level_percent": {"Ir 5d": 53, "Co 3d": 24, "Fe 3d": 15, "the rest": 8}, "states_at_the_fermi_level_per_eV_per_atom_of_its_element": {"Fe 3d": 0.73, "Co 3d": 1.13, "Ir 5d": 0.85}}, "ground_state": {"method": "r²SCAN", "program": "our DFT code", "energy_above_hull_meV_per_atom": 81, "magnetic_order": "ferrimagnetic"}, "notes_on_the_results": {"notes": ["Within 1.5 eV of the Fermi level the density of states, per eV and atom and averaged over about 0.1 eV, is highest (1.53) at −1.30 eV. Within 1.5 eV of the Fermi level it is lowest (0.76) at +0.55 eV."]}, "run_times": {"this_property": ["Our DFT code, r²SCAN single point with density of states (5 atoms, 15×15×15 k-mesh, 28×28×28 k-mesh for the density of states, spin-polarised): 2.2 min on 16 vCPUs (AMD EPYC)."]}}